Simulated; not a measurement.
{"formula": "NiFeCr4S8", "space_group": "F-43m", "property": "magnetic moments under pressure", "method": {"name": "r²SCAN, from cells of slightly less and more volume with the shape and atoms relaxed, at 0 K", "program": "dft", "known_error": "In our tests of r²SCAN on three strongly magnetic metals, the net moment's fall with pressure was within 12% of the measured one in two of them, but three times too small in YFe₂, and in 29 crystals whose d ln m/d ln V was 1 or more, another meta-GGA found no magnetic order in half, and typically differed by a factor of two in the rest."}, "notes": ["The remaining notes are on the crystal's structure and ground state.", "r²SCAN can give a metal moments that are too large, or that the real one lacks, and can choose the wrong order."], "caution": "Some of these results are doubtful; see the notes after them.", "structure": {"cell": {"a": 9.885}, "sites": [["Ni", "4a", 0, 0, 0], ["Fe", "4c", 0.25, 0.25, 0.25], ["Cr", "16e", 0.6267, 0.6267, 0.6267], ["S", "16e", 0.3827, 0.3827, 0.3827], ["S", "16e", 0.8682, 0.8682, 0.8682]], "relaxed_in": "r²SCAN", "starting_structure": "a calculated one from the Materials Project"}, "values": {"log_moment_slope_with_log_volume": 0.57, "hydrostatic_bulk_modulus_GPa": 92.3}, "ground_state": {"method": "r²SCAN", "program": "dft", "energy_above_hull_meV_per_atom": 0, "magnetic_order": "ferrimagnetic"}, "notes_on_the_results": {"notes": ["With 2% less and more volume (steps of 0.02 in ln V), and the shape and atoms relaxed, in the same magnetic order, the pressure changes by +1.92 and −1.77 GPa, which is a bulk modulus of 92.3 GPa.", "The integral of the spin density's size, which is 1.32 μB per atom, changes by −1.16% when squeezed and by +1.12% when stretched, so d ln m/d ln V is 0.57. The net moment doesn't change.", "Its elastic constants didn't settle whether the structure is mechanically stable, and these results are for it with its symmetry kept.", "The remaining notes are on the crystal's structure and ground state.", "A distortion to a lower symmetry strains the crystal by up to 2.0% and shifts atoms by up to 0.07 Å, which is averaged out in the structure that is given.", "The ground state's bands, in r²SCAN, touch or overlap only slightly, and that functional can close a real gap."]}, "run_times": {"this_property": ["r²SCAN relaxation in a fixed cell, 5 runs (14 atoms, 7×7×7 k-mesh, spin-polarised): from 20 s (1 step) to 51 s (4 steps) on 16 vCPUs, summing to 2.6 min."]}}